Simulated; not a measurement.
{"formula": "BaS2", "space_group": "C2/c", "property": "spin–orbit splittings at the band edges", "method": {"name": "r²SCAN with spin–orbit coupling", "program": "dft", "known_error": "In our tests on 11 semiconductors with no atom heavier than tellurium, r²SCAN's split-off energies were typically 5% under the measured ones (in Carrier and Wei, arXiv:cond-mat/0403409), while its gaps are usually too narrow, and its spin splittings have had only one test against measurement (Sakano et al., arXiv:1205.3005)."}, "notes": ["The bands, and so the gap, were made self-consistent with spin–orbit coupling, with no atom moved.", "The crystal has an inversion, which with time reversal keeps every level twofold, so no band's spins are split.", "Coordinates of k are in the reciprocal axes of the conventional cell.", "The remaining notes are on the crystal's structure and ground state.", "The gap in r²SCAN+rVV10 is typically 20 to 30% too narrow, by our tests."], "caution": "The crystal's structure or ground state is in some doubt; see the notes after the results.", "structure": {"cell": {"a": 9.304, "b": 4.742, "c": 9.024, "beta": 118.33}, "sites": [["Ba", "4e", 0, 0.1437, 0.25], ["S", "8f", 0.1612, 0.353, 0.0221]], "relaxed_in": "r²SCAN+rVV10", "starting_structure": "a measured one from the Crystallography Open Database"}, "values": {"r²SCAN_gap_without_the_coupling_eV": 1.94, "r²SCAN_gap_with_the_coupling_eV": 1.94, "valence_top_at": "zone-boundary point k = (0.5, 0.5, −0.5)", "conduction_bottom_at": "zone-boundary point k = (1, 0, 0)", "valence_spin_splitting_meV": 0, "valence_spin_splitting_coefficient_α_eV_Å": 0, "conduction_spin_splitting_meV": 0, "conduction_spin_splitting_coefficient_α_eV_Å": 0}, "measured": ["Measured on BaS2 (C2/c): band gap 2.72 eV (nanostructure, diffuse reflectance).", "Measured on BaS2 (C2/c): optical gap 2.7 eV (give or take 0.1, taken as an indirect gap, at room temperature, from a Tauc plot of transmittance, on a polycrystalline film)."], "ground_state": {"method": "r²SCAN+rVV10", "program": "dft", "energy_above_hull_meV_per_atom": 6, "magnetic_order": "none"}, "notes_on_the_results": {"notes": ["Without the coupling, neither edge is a threefold level that lies clear of the other bands, so no split-off energy is given.", "The remaining notes are on the crystal's structure and ground state.", "Learned potentials relaxed some other structures of this formula and put them higher, and DFT didn't calculate them, so one may still be lower."]}, "run_times": {"this_property": ["r²SCAN single point, 2 runs (6 atoms): 2 s (64 k-points) and 5 s (240 k-points) on 4 vCPUs (AMD EPYC).", "r²SCAN single point with band energies, 2 runs (6 atoms, 64 k-points): 3 s (bands at 20 k-points) and 5 s (bands at 103 k-points) on 4 vCPUs (AMD EPYC).", "r²SCAN+SOC single point with band energies (6 atoms, 64 k-points, with a search for the band edges): 88 s on 16 vCPUs (AMD EPYC).", "Together these used 24 vCPU-minutes."]}}